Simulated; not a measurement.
{"formula": "SrPtIrO6", "space_group": "P312", "property": "relaxed structure and formation energy", "method": {"name": "r²SCAN", "program": "our DFT code", "known_error": "On oxides and halides in our tests, it missed measured formation enthalpies by 0.07 eV per atom and volumes by 1% on average. Its competing phases and elements may have used any of our builds. Put on one zero, their energies agreed within 0.13 meV per atom in nine of ten, but about one magnetic run in fifty ended in another state."}, "notes": ["A learned potential took the relaxation's first steps, and DFT finished it. No distortion of lower symmetry was looked for, except any that an order of spins or orbitals brings, so the crystal may be unstable against one.", "The values with spin–orbit coupling rest on a further run, with no atom moved and the spins started along c. All the others leave it out. In our tests on six compounds, our DFT code and VASP differed by 0.01 eV per atom on average in the coupling's effect on the formation energy.", "The hull is built from a list of measured and predicted phases of these elements, in the same method. Most of those were relaxed by a learned potential and then loosely by DFT, which in a few left the potential's cell as it was.", "In our tests the cohesive energies of 22 transition metals missed by 0.4 eV per atom on average, and a compound carries its elements' errors in proportion.", "The formation energy is relative to fcc Sr (ferromagnetic in r²SCAN, unlike the real metal; the moments lower that metal by about 8 meV per Sr atom), fcc Pt, fcc Ir and O₂ molecules.", "Our list of phases has no other structure of this formula, so none was compared.", "Its gap is called direct or indirect in the zone of the magnetic cell, which is twice as large as the crystal's primitive cell and folds its bands.", "The magnetic orders were compared without spin–orbit coupling, which is strong on Ir, and can change which is lowest.", "r²SCAN can choose the wrong magnetic order, or give one to a crystal that really has none."], "caution": "Some of these results are doubtful; see the notes after them.", "structure": {"cell": {"a": 5.242, "c": 5.329}, "sites": [["Sr", "1a", 0, 0, 0], ["Pt", "1d", "1/3", "2/3", 0.5], ["Ir", "1f", "2/3", "1/3", 0.5], ["O", "6l", 0.3734, 0.0083, 0.6988]], "relaxed_in": "r²SCAN", "before_relaxation": {"source": "a calculated one from the Alexandria database", "space_group": "P312", "cell": {"a": 5.319, "c": 5.36}, "sites": [["Sr", "1a", 0, 0, 0], ["Pt", "1d", "1/3", "2/3", 0.5], ["Ir", "1f", "2/3", "1/3", 0.5], ["O", "6l", 0.3738, 0.0078, 0.7001]]}}, "values": {"formation_energy_eV_per_atom": -1.313, "energy_above_hull_meV_per_atom": 0, "cohesive_energy_eV_per_atom": 4.83, "band_gap_eV": 0.5, "gap_is_direct": false, "least_direct_gap_eV": 0.69, "density_g_per_cm3": 7.47, "volume_Å3_per_atom": 14.09, "magnetic_order": "antiferromagnetic", "kind_of_order_is_decided_in_this_method": true, "net_moment_μB_per_formula_unit": 0.0, "formation_energy_with_spin_orbit_eV_per_atom": -1.339, "band_gap_with_spin_orbit_eV": 0.46, "dimensions_of_bonding": 3, "is_polar": false, "nearest_neighbours_Å": {"Ir–O": 1.94, "Pt–O": 2.0, "Sr–O": 2.51}, "neighbours": {"Sr": "6 O at 2.51 Å [SrO₆ octahedron, angles 84 to 98°]", "Pt": "6 O at 2.00 Å [PtO₆ octahedron, angles 78 to 95°]", "Ir": "6 O at 1.94 Å [IrO₆ octahedron, angles 81 to 93°]", "O": "1 Ir at 1.94 Å, 1 Pt at 2.00 Å (Ir–O–Pt 100°) and 1 Sr at 2.51 Å"}, "shortest_distances_of_other_pairs_Å": {"Pt–Ir": 3.03}, "lowest_mixture_of_other_formulas": [{"formula": "Sr4Ir6O19", "space_group": "I23", "share_of_atoms": 0.537, "formation_energy_eV_per_atom": -1.56, "structure_is_from": "Alexandria"}, {"formula": "Sr2Pt7O18", "space_group": "P-1", "share_of_atoms": 0.375, "formation_energy_eV_per_atom": -1.017, "structure_is_by_analogy": true}, {"formula": "Sr2Pt3O9", "space_group": "I23", "share_of_atoms": 0.065, "formation_energy_eV_per_atom": -1.404, "structure_is_by_analogy": true}, {"formula": "O2", "space_group": "C2/m", "share_of_atoms": 0.023, "formation_energy_eV_per_atom": -0.028, "structure_is_from": "the Materials Project"}], "energy_above_that_mixture_meV_per_atom": -2}, "notes_on_the_results": {"notes": ["Through its 6 O, Sr shares corners with 6 Pt and 6 Ir. Through its 6 O, Pt shares edges with 3 Ir, and corners with 6 Sr. Through its 6 O, Ir shares edges with 3 Pt, and corners with 6 Sr.", "The relaxed crystal is itself among the listed phases, one from Alexandria.", "Without a U, the gap in r²SCAN of a compound with moments on an open d shell can be several times too narrow."]}, "run_times": {"relaxation_and_ground_state": ["The learned potential PET-MAD, first guess at the structure, which DFT may not use (9 atoms): 12 s on 4 vCPUs (AMD EPYC).", "Our DFT code, r²SCAN single point, 9 runs: from 8 s (9 atoms, 150 k-points, light settings) to 33 s (9 atoms, 392 k-points, spin-polarised) on 4 vCPUs (AMD EPYC), summing to 2.7 min.", "Our DFT code, r²SCAN single point, 4 runs (spin-polarised): from 9 s (18 atoms, 196 k-points) to 24 s (36 atoms, 48 k-points, light settings) on 16 vCPUs (AMD EPYC), summing to 62 s.", "Our DFT code, r²SCAN relaxation (9 atoms, 150 k-points, spin-polarised, 6 steps): 12 s on 16 vCPUs (AMD EPYC).", "Our DFT code, r²SCAN single point with band energies, 2 runs (18 atoms, 196 k-points, spin-polarised): 20 s (bands at 28 k-points) and 24 s (bands at 70 k-points) on 16 vCPUs (AMD EPYC).", "Our DFT code, r²SCAN single point with band energies (18 atoms, 75 k-points, bands at 8 k-points, spin-polarised): 42 s on 4 vCPUs (AMD EPYC).", "Our DFT code, r²SCAN+SOC single point with band energies (18 atoms, 75 k-points, bands at 8 k-points): 73 s on 16 vCPUs (AMD EPYC).", "Together these used 65 vCPU-minutes."]}}